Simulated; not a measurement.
{"formula": "Mg2Ag2Zn15", "space_group": "R-3m", "property": "Bader charges", "method": {"name": "r²SCAN, with Bader's analysis of the density", "program": "our DFT code", "known_error": "In our tests on over 100 crystals, our DFT code's and VASP's mean charges of an element differed by 0.01 e in the median, and by about 0.3 e at most, in perchlorates, where our DFT code's match a calculation with all the electrons."}, "notes": ["Sites are numbered by element in the order of the structure's list, and are given only where an element's atoms differ by 0.05 e or more.", "A Bader charge is not an oxidation state: in a salt it's usually smaller, and in an alloy it also counts how the atoms share the space.", "Our own script averages the atoms' charges, and gives any maximum of the density on a bond between two like atoms of a non-metal or metalloid to those atoms.", "Electrons between the atoms, as in an electride, count as an atom's unless the density has a maximum there."], "values": {"mean_charges_e": {"Mg": 1.6, "Ag": -0.41, "Zn": -0.16}, "charges_of_unlike_sites_e": {"Zn1": -0.06, "Zn2": -0.15, "Zn3": -0.22}, "mean_basin_volumes_Å3": {"Mg": 7.2, "Ag": 20.0, "Zn": 16.0}}, "structure": {"cell": {"a": 8.95, "c": 12.743}, "sites": [["Mg", "6c", 0, 0, 0.3497], ["Ag", "6c", 0, 0, 0.1133], ["Zn", "9d", 0.5, 0, 0.5], ["Zn", "18f", 0.3033, 0, 0], ["Zn", "18h", 0.1612, 0.8388, 0.4868]], "relaxed_in": "r²SCAN", "starting_structure": "a calculated one from the Alexandria database"}, "ground_state": {"method": "r²SCAN", "program": "our DFT code", "energy_above_hull_meV_per_atom": 36, "magnetic_order": "none"}, "run_times": {"this_property": ["Our DFT code, r²SCAN single point with Bader charges (19 atoms, 400 k-points): 22 s on 16 vCPUs (AMD EPYC)."]}}